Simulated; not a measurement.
{"material": "Al0.67Sc0.33N with Ti on 18.8% of the cation sites and compensating vacancies on 6.25% of the cation sites, stress-free", "wanted": "its permittivity, stiffness and piezoelectric constants", "series": ["Wurtzites with 9 Ti on cation sites and 3 cation vacancies, in a cell of 48 formula units, stress-free: the host changes", "Al0.67Sc0.33N with 9 X on cation sites and 3 cation vacancies, in a cell of 48 formula units, stress-free: the element X changes", "Al0.67Sc0.33N with 3n Ti on cation sites and n cation vacancies, in a cell of 48 formula units, stress-free: the number n changes"], "method": "Plane-wave PAW DFT in our DFT code, at 0 K, in a neutral periodic cell of 48 formula units, Al20Sc16Ti9N48, with a smooth cutoff centred at 570 eV (510 in HSE06). Structures were searched with the learned potential PET-MAD, and relaxed on the forces of r²SCAN+rVV10. The cations are in one fixed quasi-random arrangement. Vacancies and guest anions are on the lowest sites that a search of the stress-free phase found. The cell's a and c are relaxed, and it keeps its hexagonal shape. Values in r²SCAN, PBEsol, LDA and HSE06 are each relaxed again in that functional, on its own lattice. Gaps are between the last filled and the first empty level on four k-points that include Γ, after a search for lower electronic states. Optical permittivities and Born charges are by perturbation theory, on k-points that our DFT code refines. The ions' harmonic response, the stiffness and the Berry phases are by finite differences on the k-point (¼, ¼, ¼), and in HSE06 on those four points.", "definitions": "Permittivities are relative and at fixed strain, stiffnesses are at fixed field, and piezoelectric constants are the proper ones. All are those of one domain, with no part from moving walls, hopping defects or a change of phase. Axis 3 is c, from a cation to the anion that it bonds along c, and the tensors are averaged about it. d33f = e33/C33 and e31f = e31 − e33·C13/C33 are a clamped film's, kt² = e33²/(e33² + ε₀·ε33·C33), and the sound speed is the longitudinal one at open circuit. The effective polar frequency is that at which one vibration with all the Born charges' strength would give the ions' part of the permittivity. The shifts are means along axis 3, for a field or a strain along it, and linearity is tested only there. Coordinations are Hoppe's effective ones.", "known_errors": ["Mean errors of r²SCAN+rVV10 against measurements at room temperature, with marks that were set beforehand: undoped wurtzites' stiffness, 5% on 15 values (mark 10%); undoped wurtzites' piezoelectric constants, 17% on 6 values (mark 20%); undoped wurtzites' static permittivity, 8% on 5 values (mark 15%); AlScN's stiffness, 5% on 14 values (mark 10%) and 8% on 6 changes with doping (mark 50%); AlScN's piezoelectric constants e, 10% on 11 values (mark 20%) and 22% on 2 changes with doping (mark 50%); AlScN's piezoelectric constants d, 13% on 7 values (mark 30%); d33 in wurtzite alloys other than AlScN, 57% on 4 values (mark 30%), which misses; their gain in d33, 37% on 6 changes with doping (mark 50%); AlN alloys' coupling, 36% on 7 values (mark 30%) and 65% on 2 changes with doping (mark 50%), which misses; AlN alloys' sound speed, 6% on 5 values (mark 7%) and 20% on 3 changes with doping (mark 50%); AlN alloys' static permittivity, 19% on 8 values (mark 20%); wurtzites' optical permittivity, 12% on 11 values (mark 10%) and 37% on 5 changes with doping (mark 50%), which misses.", "For AlN and its alloys alone, the sizes were off by these amounts: static permittivity −35 to +15% (9 values); constants e −13 to +24% (14 values); constants d −22 to +28% (9 values); coupling −4 to +94% (7 values); stiffness −16 to +14% (19 values); optical permittivity −6 to −3% (3 values).", "Most alloys' measured values are films' or resonators', and laboratories differ by up to about half, so that error may not all be the method's. Strained films, GaN's piezoelectric constants and hosts other than AlN, GaN and ZnO weren't checked against measurements.", "Against denser k-meshes, in three alloys, the semilocal permittivities, stiffnesses and e33 moved by 0.2% at most, and the shears' e by under 2%.", "In 8 polar cells VASP, along our DFT code's patterns of shifts, differed on average by 12.6% in the ions' part of ε33, 1.2% in e33 and 0.3% in C33.", "In 12 nitride alloys, the standard deviation between two or three quasi-random arrangements was 0 to 8% in e33, 1 to 12% in d33f and 0 to 5% in ε33."], "phases": {"wurtzite": {"static_permittivity_33": {"r²SCAN+rVV10": 47.38, "r²SCAN": 34.76}, "static_permittivity_11": {"r²SCAN+rVV10": 12.16, "r²SCAN": 12.08}, "optical_permittivity_33": {"r²SCAN+rVV10": 6.79, "r²SCAN": 6.62}, "optical_permittivity_11": {"r²SCAN+rVV10": 6.06, "r²SCAN": 6.0}, "e33_C_per_m2": {"r²SCAN+rVV10": 6.35, "r²SCAN": 5.53}, "e31_C_per_m2": {"r²SCAN+rVV10": -1.14, "r²SCAN": -0.89}, "e15_C_per_m2": {"r²SCAN+rVV10": -0.03, "r²SCAN": -0.05}, "d33_pm_per_V": {"r²SCAN+rVV10": 219.1, "r²SCAN": 202.6}, "d31_pm_per_V": {"r²SCAN+rVV10": -71.6, "r²SCAN": -64.7}, "d15_pm_per_V": {"r²SCAN+rVV10": -0.2, "r²SCAN": -0.4}, "d33f_pm_per_V": {"r²SCAN+rVV10": 52.51, "r²SCAN": 48.45}, "e31f_C_per_m2": {"r²SCAN+rVV10": -8.53, "r²SCAN": -7.48}, "thickness_coupling_kt2_percent": {"r²SCAN+rVV10": 44.3, "r²SCAN": 46.5}, "C33_GPa": {"r²SCAN+rVV10": 121, "r²SCAN": 114}, "C11_GPa": {"r²SCAN+rVV10": 273, "r²SCAN": 273}, "C12_GPa": {"r²SCAN+rVV10": 174, "r²SCAN": 167}, "C13_GPa": {"r²SCAN+rVV10": 141, "r²SCAN": 136}, "C44_GPa": {"r²SCAN+rVV10": 123, "r²SCAN": 118}, "sound_speed_along_c_km_per_s": {"r²SCAN+rVV10": 7.77, "r²SCAN": 7.75}, "gap_eV": {"r²SCAN+rVV10": 1.48, "r²SCAN": 1.59}, "lattice_constants_A": {"r²SCAN+rVV10": [3.431, 4.464], "r²SCAN": [3.42, 4.537]}, "no_value": {"PBEsol": "It flattened into the non-polar layered structure. It ended with a mean buckling of 0.04 Å, 23 columns flat, and its atoms 0.13 Å rms sideways from their sites.", "LDA": "It flattened into the non-polar layered structure. It ended with a mean buckling of 0.03 Å, 23 columns flat, and its atoms 0.13 Å rms sideways from their sites.", "HSE06": "It flattened into the non-polar layered structure. It ended with a mean buckling of 0.14 Å, 13 columns flat, and its atoms 0.14 Å rms sideways from their sites."}, "what_explains_them_in_r²SCAN+rVV10": {"c_over_a": 1.301, "mean_u": 0.4657, "least_and_most_buckling_of_a_column_A": [-0.05, 0.32], "volume_per_cation_site_A3": 22.75, "density_g_per_cm3": 3.591, "by_element": {"Al": {"coordination": 4.0, "bond_A": 1.926, "bader_charge_e": 2.5, "born_charge_11_33_e": [2.78, 3.12], "shift_against_N_pm_per_MV_per_cm": 1.65, "shift_against_N_pm_per_percent_of_strain": 3.44}, "Sc": {"coordination": 4.6, "bond_A": 2.118, "bader_charge_e": 1.89, "born_charge_11_33_e": [3.13, 3.78], "shift_against_N_pm_per_MV_per_cm": 1.37, "shift_against_N_pm_per_percent_of_strain": 1.9}, "Ti": {"coordination": 4.4, "bond_A": 1.969, "bader_charge_e": 2.05, "born_charge_11_33_e": [4.01, 4.62], "shift_against_N_pm_per_MV_per_cm": 2.09, "shift_against_N_pm_per_percent_of_strain": 2.59}, "N": {"coordination": 3.9, "bond_A": 1.989, "bader_charge_e": -2.06, "born_charge_11_33_e": [-2.95, -3.43]}}, "largest_shear_stress_that_the_held_shape_leaves_GPa": 1.0, "vacancies'_and_guest_anions'_sites": [{"what": "cation vacancy", "bonded_sites": ["N", "N", "N", "N"], "nearest_dopant_A": 3.0, "nearest_vacancy_A": 4.5}, {"what": "cation vacancy", "bonded_sites": ["N", "N", "N", "N"], "nearest_dopant_A": 3.0, "nearest_vacancy_A": 3.4}, {"what": "cation vacancy", "bonded_sites": ["N", "N", "N", "N"], "nearest_dopant_A": 3.0, "nearest_vacancy_A": 3.4}], "effective_polar_frequency_11_33_per_cm": [576, 254], "ions'_part_of_the_permittivity_33": {"linear": 40.59, "between fields of ±1 MV/cm": 45.77}, "with_the_ions_clamped": {"e33_C_per_m2": -0.04, "C33_GPa": 345}, "ions'_part_of_e33_C_per_m2": {"linear": 6.39, "between strains of ±0.5%": 6.34}}}}, "changes": {"from": "AlN with Sc on 33.3% of the cation sites, stress-free", "the wurtzite phase's static permittivity along c": {"r²SCAN+rVV10": 34.45, "r²SCAN": 21.87, "methods_agree_on_the_sign": "yes"}, "the wurtzite phase's e33, in C/m²": {"r²SCAN+rVV10": 3.83, "r²SCAN": 3.12, "methods_agree_on_the_sign": "yes"}, "the wurtzite phase's d33 with its plane clamped, in pm/V": {"r²SCAN+rVV10": 40.45, "r²SCAN": 37.13, "methods_agree_on_the_sign": "yes"}, "the wurtzite phase's thickness coupling kt², in %": {"r²SCAN+rVV10": 23.3, "r²SCAN": 27.2, "methods_agree_on_the_sign": "yes"}, "the wurtzite phase's C33, in GPa": {"r²SCAN+rVV10": -88, "r²SCAN": -99, "methods_agree_on_the_sign": "yes"}}, "r²SCAN+rVV10_structure_of_the_wurtzite_phase": {"cell_A": [[10.293, 0.0, 0.0], [0.0, 11.885, 0.0], [0.0, 0.0, 8.928]], "fractional_positions": {"Al": "0.9987 0.0093 0.0114; 0.1666 0.2442 0.0134; 0.9950 0.1596 0.2545; 0.0011 0.0056 0.5114; 0.9976 0.1664 0.7661; 0.1575 0.9233 0.2509; 0.9957 0.4979 0.5037; 0.1645 0.9273 0.7639; 0.3409 0.1691 0.2716; 0.5066 0.4052 0.2826; 0.3393 0.4962 0.0037; 0.5012 0.7485 0.0075; 0.5038 0.9190 0.2576; 0.5032 0.7557 0.5044; 0.5000 0.9135 0.7588; 0.8337 0.2445 0.0153; 0.6617 0.1649 0.2815; 0.8420 0.2416 0.5032; 0.8382 0.9232 0.2609; 0.8415 0.9250 0.7548", "Sc": "0.1637 0.4119 0.2381; 0.9919 0.4985 0.9835; 0.1589 0.7551 0.9800; 0.1538 0.7541 0.5108; 0.3335 0.0049 0.9991; 0.5053 0.2544 0.9930; 0.3286 0.9937 0.4931; 0.3389 0.1708 0.7291; 0.5155 0.4134 0.7032; 0.3343 0.6717 0.2414; 0.3321 0.5006 0.4849; 0.3356 0.6685 0.7443; 0.6712 0.9997 0.0010; 0.8213 0.4111 0.2609; 0.8330 0.7561 0.9832; 0.6652 0.6612 0.2576", "Ti": "0.1543 0.2459 0.4934; 0.1644 0.4108 0.7443; 0.9958 0.6712 0.2390; 0.6735 0.9941 0.5025; 0.6729 0.1643 0.7392; 0.8349 0.4120 0.7217; 0.6588 0.4964 0.9869; 0.8378 0.7525 0.5083; 0.6695 0.6704 0.7327", "N": "0.9947 0.0027 0.2250; 0.1639 0.2340 0.2333; 0.9950 0.1598 0.4702; 0.1510 0.4114 0.4851; 0.0017 0.0081 0.7258; 0.1495 0.2479 0.7174; 0.0002 0.1711 0.9812; 0.1748 0.4069 0.9813; 0.9933 0.5042 0.2333; 0.1553 0.7605 0.2375; 0.9846 0.6550 0.4731; 0.1483 0.9248 0.4687; 0.9996 0.4842 0.7359; 0.1776 0.7723 0.7430; 0.9937 0.6667 0.0169; 0.1536 0.9324 0.9848; 0.3382 0.0021 0.2415; 0.5051 0.2434 0.2336; 0.3109 0.1665 0.4848; 0.4976 0.4229 0.4841; 0.3367 0.9925 0.7366; 0.5202 0.2411 0.7464; 0.3236 0.1760 0.9715; 0.4974 0.4272 0.9613; 0.3434 0.4907 0.2290; 0.5041 0.7629 0.2283; 0.3414 0.6808 0.4871; 0.5098 0.9124 0.4772; 0.3217 0.4916 0.7282; 0.5100 0.7567 0.7264; 0.3420 0.6608 0.9898; 0.5020 0.9048 0.9753; 0.6689 0.0002 0.2447; 0.8286 0.2325 0.2337; 0.6916 0.1502 0.4930; 0.8524 0.3997 0.4976; 0.6668 0.9928 0.7294; 0.8411 0.2433 0.7229; 0.6843 0.1663 0.9631; 0.8221 0.4013 0.9819; 0.6512 0.4908 0.2106; 0.8366 0.7642 0.2422; 0.6719 0.6880 0.4963; 0.8442 0.9223 0.4834; 0.6868 0.5087 0.7512; 0.8193 0.7666 0.7307; 0.6573 0.6657 0.9797; 0.8488 0.9291 0.9700"}}, "run_times": ["one phase's search with PET-MAD, and its r²SCAN+rVV10 relaxations in our DFT code, 2 runs (93 atoms): 1,479 to 2,619 s each on 8 vCPUs (AMD EPYC).", "r²SCAN+rVV10 relaxations and responses to fields and strains, for 1 phase, in our DFT code (93 atoms): 73 s on one H200.", "the phases relaxed again in r²SCAN, in our DFT code, with steps from PET-MAD (93 atoms): 118 s on 8 vCPUs (AMD EPYC).", "r²SCAN relaxations and responses to fields and strains, for 1 phase, in our DFT code (93 atoms): 50 s on one H200.", "the phases relaxed again in PBEsol, in our DFT code, with steps from PET-MAD (93 atoms): 113 s on 8 vCPUs (AMD EPYC).", "the phases relaxed again in LDA, in our DFT code, with steps from PET-MAD (93 atoms): 124 s on 8 vCPUs (AMD EPYC).", "HSE06 relaxations and responses to fields and strains, for 1 phase, in our DFT code (93 atoms): 177 s on one H200."]}